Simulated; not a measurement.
{"formula": "NaFeNbS3", "space_group": "P2_1/m", "property": "refractive index and optical absorption", "method": {"name": "r²SCAN by independent particles, moved to HSE06's gap, without excitons, local fields, phonons or spin–orbit coupling", "program": "dft", "known_error": "We have no test on magnets, and in our tests on 54 other crystals with direct gaps over 1.2 eV, it missed the refractive index measured below the gap by 3% on average."}, "notes": ["HSE06 can open a false gap in a magnetic chalcogenide, pnictide or intermetallic compound of V, Cr, Fe, Co or Ni that is really a metal, or make a real gap far too wide: in one of our tests three times the measured one.", "The onsets share the error of HSE06's gap. In our tests on 44 magnetic insulators of 3d metals, HSE06 missed the measured gap, mostly an edge of absorption, by 0.7 eV on average, and was usually too wide.", "The remaining notes are on the crystal's structure and ground state.", "r²SCAN's large moments can open a gap in a chalcogenide or pnictide of Fe, Co or Ni that is really a metal, as FeSe is, though a real gap may also be over twice as wide.", "r²SCAN can choose the wrong magnetic order, or give one to a crystal that really has none.", "r²SCAN puts the magnetic metals Cr, Fe and Co too low in energy beside many of their compounds, so this crystal's energy above the hull may be too high."], "caution": "Some of these results are doubtful; see the notes after them.", "structure": {"cell": {"a": 7.493, "b": 3.498, "c": 9.1, "beta": 110.64}, "sites": [["Na", "2e", 0.2409, 0.25, 0.2215], ["Fe", "2e", 0.4164, 0.25, 0.8962], ["Nb", "2e", 0.7986, 0.25, 0.3228], ["S", "2e", 0.4217, 0.25, 0.6496], ["S", "2e", 0.7532, 0.25, 0.0387], ["S", "2e", 0.9396, 0.25, 0.6295]], "relaxed_in": "r²SCAN", "starting_structure": "a calculated one from the Open Quantum Materials Database"}, "values": {"refractive_index_at_long_wavelengths": 3.34, "electronic_permittivity": 11.2, "refractive_index_at_589_nm": 3.27, "refractive_index_at_589_nm_by_polarisation": {"along b": 3.22, "at 24° from a": 2.7, "at 45° from c": 4.02}, "birefringence_at_long_wavelengths": 1.116, "birefringence_at_589_nm": 1.312, "abbe_number": null, "onset_of_direct_absorption_at_1_per_μm_eV": 1.25, "onset_above_band_gap_eV": 0.42, "onset_of_direct_absorption_at_10_per_μm_eV": 1.31, "direct_absorption_at_589_nm_per_μm": 23, "efficiency_of_an_ideal_solar_cell_0.5_μm_thick_by_direct_absorption_percent": 20.2}, "ground_state": {"method": "r²SCAN", "program": "dft", "energy_above_hull_meV_per_atom": 29, "magnetic_order": "antiferromagnetic", "kind_of_order_is_decided_in_this_method": false}, "notes_on_the_results": {"notes": ["Every transition is moved up by 0.63 eV, which makes the least direct gap 0.98 eV, as in HSE06. The band gap in HSE06 is 0.82 eV, and without phonons nothing is absorbed between the two.", "The transition across r²SCAN's least direct gap is weak: its Kane energy 2|p|²/m is 0.01 eV, as a mean over polarisations. The first transition at that point whose mean Kane energy is 1 eV or more lies 1.04 eV higher.", "Some polarisation reaches 1 per μm at 0.99 eV, and at 1.27 eV all of them do, a spread of 0.27 eV. The first polarisation lies along b and the last along b, 0° apart. In between, the strongest absorption falls back to 0.28 per μm, at 1.22 eV.", "Up to 8 eV, the mean ε₂, smoothed by 0.1 eV, has peaks of 9.5 at 1.5 eV, 8.7 at 3.8 eV and 8.0 at 6.6 eV.", "Light of 589 nm lies above the direct gap, so the index there is the real part of a complex one, which we haven't tested and which can change fast with the wavelength. The mean index doesn't rise from 656 nm to 486, where it is 3.10 and 2.95, so it has no Abbe number.", "Sunlight (AM1.5G) offers 53.0 mA/cm² above the band gap of 0.82 eV, of which a film 500 nm thick on a mirror, with no reflection at its front, absorbs 41.1 by direct transitions. With only the radiative loss of a perfect absorber with that gap, a film's efficiency would be 20.2%. That is as uncertain as the absorption near the edge.", "The shift exceeds the gap that it corrects, so the strength of the absorption near the edge is uncertain. Where that absorption is strong, the index is uncertain too, even at long wavelengths. In a magnet one shift for all transitions is crude, and those within an ion's own shell, which colour many such crystals, are missing.", "The remaining notes are on the crystal's structure and ground state.", "The magnetic order is undecided, since the lowest states are too close to rank with confidence.", "The gap depends on the order: in r²SCAN and on the same k-points, another state, with a net moment of 2.0 μB per formula unit, has no gap."]}, "run_times": {"this_property": ["HSE06 single point with band energies (24 atoms, 18 k-points, bands at 9 k-points, spin-polarised): 1.9 min on 16 vCPUs (Intel Xeon).", "PBEsol+U single point (24 atoms, 10 k-points, spin-polarised): 18 s on 4 vCPUs (Intel Xeon).", "HSE06 single point (24 atoms, 18 k-points, spin-polarised): 51 s on 16 vCPUs (Intel Xeon).", "r²SCAN single point with independent-particle optics (24 atoms, 210 k-points, 105-point k-mesh for the optics, 240 bands, k·p interpolation between the k-points, spin-polarised): 3.3 min on 16 vCPUs (Intel Xeon).", "r²SCAN single point with independent-particle optics (24 atoms, 210 k-points, 1 k-point for the optics, 69 empty bands, spin-polarised): 1.8 min on 16 vCPUs (Intel Xeon).", "Together these used 2.1 vCPU-hours."]}}